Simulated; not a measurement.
{"formula": "ScTiCu4Al2", "space_group": "I4_1/amd", "property": "Bader charges", "method": {"name": "r²SCAN, with Bader's analysis of the density", "program": "our DFT code", "known_error": "In our tests on over 100 crystals, our DFT code's and VASP's mean charges of an element differed by 0.01 e in the median, and by about 0.3 e at most, in perchlorates, where our DFT code's match a calculation with all the electrons."}, "notes": ["A Bader charge is not an oxidation state: in a salt it's usually smaller, and in an alloy it also counts how the atoms share the space.", "Our own script averages the atoms' charges, and gives any maximum of the density on a bond between two like atoms of a non-metal or metalloid to those atoms.", "Electrons between the atoms, as in an electride, count as an atom's unless the density has a maximum there."], "values": {"mean_charges_e": {"Sc": 1.49, "Ti": 1.35, "Cu": -1.23, "Al": 1.04}, "mean_basin_volumes_Å3": {"Sc": 10.3, "Ti": 10.1, "Cu": 17.6, "Al": 10.4}}, "structure": {"origin_choice": 2, "cell": {"a": 6.059, "c": 12.165}, "sites": [["Sc", "4a", 0, 0.75, 0.125], ["Ti", "4b", 0, 0.25, 0.375], ["Cu", "16f", 0.2655, 0, 0], ["Al", "8e", 0, 0.25, 0.1217]], "relaxed_in": "r²SCAN", "starting_structure": "a calculated one from the Open Quantum Materials Database"}, "ground_state": {"method": "r²SCAN", "program": "our DFT code", "energy_above_hull_meV_per_atom": 0, "magnetic_order": "none"}, "run_times": {"this_property": ["Our DFT code, r²SCAN single point with Bader charges (16 atoms, 392 k-points): 42 s on 4 vCPUs (AMD EPYC)."]}}